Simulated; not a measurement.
{"material": "amorphous SiO₂/largely crystalline HfO₂ with an oxide layer of 75% Zr and 25% Gd", "family": "dipole layers between amorphous silica and largely crystalline hafnia", "design": {"dopant": "Gd", "codopant": "Zr", "share": 75}, "added_cations_1e14_per_cm2": {"Gd": 1.81, "Zr": 5.44}, "method": "Learned potentials made this structure. NEP89 quenched the two films, and PET-MAD relaxed them, and then, with every mass set to 25 u, melted the middle of the stack at 5000 K, held it at 3200 K for 4.5 ps, cooled it to 1400 K in 9 ps and then to 100 K, and relaxed it. r²SCAN in VASP at 420 eV (PAW, Γ point, dipole correction) then relaxed it for up to 12 steps, towards 0.12 eV/Å. Atoms tagged 0 stayed where the potentials put them, and those tagged 2 moved as one body. A threshold shift is the vacuum step of a blank, which is the same stack with a layer of HfO₂, less this stack's. The learned potential is poor for open 4f shells, so it melted Y in place of Gd, and only the DFT relaxation tells the two apart. There Gd is trivalent, with its 4f electrons held in the core, so their levels are left out of the gap. Our DFT code has no PAW file of Eu, Gd or Yb with 4f in the core, so VASP calculated these cells. The undoped ones are our DFT code's.", "check_against_measurements": "This method missed its check: for six elements, differences between mean shifts were 0.32 V off, where 0.25 was allowed and predicting no change gives 0.44. That supports a large change's direction, and not its size. The other quantities are unchecked. Measured with Gd alone, in other stacks: about −0.35 V from a cap of unknown dose, though +0.11 V without the gate's silicon overlayer (Caraveo-Frescas et al., Applied Physics Letters, 2012). No measured shift was compared for Zr.", "limits": "There is no silicon channel, gate metal or fixed charge, and the layer was put at the interface by hand. The potentials have no explicit long-range electrostatics. PET-MAD's energies favour large dipoles more than r²SCAN's do, so it probably exaggerates differences between layers. The slab's free faces can set its gap. The melt's height is fixed by an assumed volume for each oxide, which the added thickness mostly repeats.", "note": "This is one small glass. Its step scatters from glass to glass by 0.6 to 1.2 V, depending on the layer, so only the mean of many is a prediction. A state's shares are of its weight inside VASP's PAW spheres, and another division would give other shares.", "zero_of_the_shifts": "The blank only adds HfO₂ to HfO₂, which should shift nothing, yet its vacuum step lies 0.26 ± 0.05 V from that of the stack with no layer, for an unknown cause. So the zero of these shifts is unsure by about that much, and those from the blank were mostly more negative than the measured ones. This layer's mean shift is negative from the blank and positive from the stack with no layer, so the calculation doesn't show which way it moves a threshold.", "threshold_shift_of_all_cells_V": {"mean": -0.094, "standard_error": 0.072, "cells": 128, "mean_from_the_stack_with_no_layer": 0.171}, "r2SCAN": {"vacuum_step_hafnia_less_silica_eV": -2.823, "slab_gap_eV": 3.503, "highest_filled_state_shares": {"O": 0.97, "Si": 0.0, "Hf": 0.0, "Zr": 0.0, "Gd": 0.02}, "lowest_empty_state_shares": {"O": 0.14, "Si": 0.0, "Hf": 0.86, "Zr": 0.0, "Gd": 0.0}, "threshold_shift_V": 1.409, "largest_force_left_eV_per_angstrom": 0.155, "dopants": {"Gd": {"effective_coordination_number": 4.82, "oxygen_bond_angstrom": 2.267, "share_of_its_oxygens_on_Si": 0.67, "share_of_its_oxygens_on_Hf": 0.0}, "Zr": {"effective_coordination_number": 5.41, "oxygen_bond_angstrom": 2.101, "share_of_its_oxygens_on_Si": 0.52, "share_of_its_oxygens_on_Hf": 0.41}}, "Si_O_Si_bridges": 39, "oxygens_on_one_Si": 18, "O_O_bonds": 0}, "structure_from_the_learned_potentials": {"cell_angstrom": [10.5, 10.5, 29.0], "elements": "O O O O O Si Si O Si Si Si O Si Si O O O Si O Si Si O O Si Si Si O O O O O Si O O O O O O O O Si O O O Si O O O O O O O O Si O O O Si Si O Si Si Si O Si O Si O O O O O Hf O O O Hf O Hf O O O O O O O Hf O O O Hf Hf O O O O Hf O O O O O O Hf Hf O Hf O Hf O O Hf O O Hf Hf O O Hf O Hf O Hf O Hf O Hf O O Hf O Hf O O Hf O O O O O O O Hf Hf Zr O Zr O O Zr Gd Zr O Gd O O O O O O O O O Zr O O Zr", "tags": "10101100000011110010110100110001001100111010000101011100101101001011011021122222121211221221222121211111111222211122211221121112221212122121121111111111111111111111111", "positions_angstrom": [[3.228, 9.533, 13.535], [6.463, 9.793, 5.225], [6.905, 4.616, 17.448], [7.145, 3.904, 5.606], [7.099, 3.664, 11.741], [9.418, 0.838, 9.016], [5.062, 9.721, 6.063], [4.737, 3.018, 6.149], [2.286, 0.317, 6.143], [1.471, 7.931, 7.412], [6.609, 5.971, 8.498], [3.157, 4.156, 7.879], [2.277, 5.011, 12.266], [7.725, 4.858, 16.005], [1.249, 8.082, 8.978], [2.358, 2.391, 9.759], [5.326, 6.929, 8.124], [5.747, 4.28, 6.341], [9.892, 7.938, 10.866], [3.699, 2.698, 7.339], [0.513, 8.834, 10.196], [4.103, 0.12, 10.365], [3.79, 0.089, 5.507], [2.417, 1.923, 13.453], [8.681, 3.822, 6.174], [6.807, 9.943, 8.492], [10.28, 10.22, 9.774], [5.218, 8.553, 12.156], [4.597, 8.189, 5.953], [6.177, 4.528, 7.892], [0.676, 4.201, 8.518], [3.859, 1.724, 10.028], [8.748, 3.639, 7.794], [8.982, 10.395, 5.286], [9.76, 0.808, 18.408], [6.737, 5.803, 10.091], [1.889, 9.407, 6.854], [8.011, 6.479, 7.778], [9.744, 2.252, 9.734], [7.784, 0.664, 9.006], [2.156, 3.949, 9.236], [4.516, 2.015, 8.558], [1.573, 1.503, 14.818], [9.978, 0.842, 7.502], [9.97, 1.032, 5.886], [5.452, 10.163, 7.602], [8.366, 7.775, 5.463], [1.911, 0.96, 12.276], [2.732, 6.909, 7.16], [1.796, 9.091, 11.184], [0.962, 0.732, 5.279], [0.868, 5.657, 12.58], [6.524, 1.325, 14.357], [1.939, 9.834, 12.597], [9.45, 2.54, 5.527], [2.49, 1.681, 7.016], [7.862, 6.079, 12.372], [7.912, 9.303, 5.804], [5.36, 9.791, 11.078], [6.322, 9.259, 9.876], [9.066, 6.73, 6.518], [7.741, 5.014, 11.129], [4.341, 6.862, 6.814], [4.889, 5.607, 5.909], [7.608, 1.843, 15.449], [9.337, 5.275, 5.836], [9.698, 3.737, 9.1], [9.042, 1.186, 15.15], [0.046, 7.358, 6.848], [3.446, 5.792, 13.138], [9.104, 4.714, 10.264], [7.828, 9.237, 7.438], [9.541, 9.491, 22.235], [3.69, 6.054, 20.018], [4.029, 7.819, 18.119], [0.154, 0.741, 21.955], [6.873, 7.74, 23.326], [5.721, 2.49, 23.765], [4.282, 2.489, 22.246], [2.913, 9.482, 23.708], [1.089, 9.805, 16.548], [0.469, 5.991, 23.771], [6.762, 9.923, 19.162], [5.722, 5.994, 23.765], [4.489, 5.873, 16.189], [3.983, 2.827, 16.317], [6.873, 4.241, 23.331], [2.912, 5.985, 23.719], [6.57, 7.785, 17.705], [0.155, 4.239, 21.958], [9.538, 2.491, 22.238], [10.444, 9.233, 18.146], [2.876, 0.739, 21.76], [5.402, 4.239, 21.949], [2.913, 2.481, 23.724], [6.36, 8.462, 14.679], [9.54, 5.991, 22.234], [9.196, 5.99, 20.134], [0.47, 2.488, 23.775], [1.57, 2.434, 20.177], [6.903, 2.536, 19.426], [4.135, 2.438, 20.099], [1.208, 7.338, 18.376], [5.229, 6.109, 18.058], [0.282, 2.582, 18.664], [3.942, 1.552, 13.953], [0.339, 5.719, 17.363], [5.403, 7.737, 21.94], [4.284, 5.987, 22.245], [2.879, 7.727, 21.759], [8.16, 2.494, 23.703], [7.996, 7.594, 19.558], [4.48, 2.572, 11.252], [4.492, 4.27, 18.423], [1.621, 7.736, 23.344], [1.62, 4.236, 23.351], [8.129, 4.241, 21.746], [9.237, 7.46, 17.99], [2.687, 7.918, 19.626], [8.129, 0.745, 21.746], [6.87, 0.741, 23.328], [9.313, 2.604, 20.157], [8.139, 0.789, 19.616], [8.16, 9.491, 23.696], [2.954, 4.101, 19.732], [0.596, 9.418, 13.404], [5.208, 9.445, 17.983], [2.877, 4.228, 21.767], [0.47, 9.488, 23.772], [4.286, 9.487, 22.237], [1.428, 4.43, 18.536], [1.622, 0.737, 23.346], [4.533, 10.052, 16.067], [0.157, 7.741, 21.95], [8.053, 4.331, 19.514], [5.722, 9.491, 23.758], [8.161, 5.994, 23.698], [4.055, 9.52, 20.008], [8.131, 7.738, 21.743], [9.513, 4.109, 18.079], [9.204, 9.356, 20.02], [5.4, 0.741, 21.944], [5.45, 2.551, 17.979], [2.8, 0.82, 19.638], [5.741, 2.618, 12.785], [7.865, 3.456, 15.255], [7.967, 7.789, 15.955], [9.106, 5.76, 16.141], [8.93, 9.495, 16.689], [3.044, 1.028, 16.173], [5.755, 6.528, 13.36], [10.206, 10.084, 15.113], [2.449, 4.817, 10.618], [9.884, 7.115, 12.738], [1.624, 5.255, 15.96], [2.33, 3.527, 13.153], [6.944, 6.016, 15.18], [1.907, 1.545, 17.847], [5.205, 4.177, 13.921], [1.536, 9.676, 19.49], [4.338, 0.837, 18.163], [6.682, 5.975, 19.619], [9.246, 8.24, 14.546], [3.474, 4.636, 15.13], [5.919, 0.403, 12.16], [6.908, 1.632, 16.915], [5.184, 9.972, 13.94]]}, "structure_after_r2SCAN": {"cell_angstrom": [10.5, 10.5, 29.0], "elements": "O O O O O Si Si O Si Si Si O Si Si O O O Si O Si Si O O Si Si Si O O O O O Si O O O O O O O O Si O O O Si O O O O O O O O Si O O O Si Si O Si Si Si O Si O Si O O O O O Hf O O O Hf O Hf O O O O O O O Hf O O O Hf Hf O O O O Hf O O O O O O Hf Hf O Hf O Hf O O Hf O O Hf Hf O O Hf O Hf O Hf O Hf O Hf O O Hf O Hf O O Hf O O O O O O O Hf Hf Zr O Zr O O Zr Gd Zr O Gd O O O O O O O O O Zr O O Zr", "tags": "10101100000011110010110100110001001100111010000101011100101101001011011021122222121211221221222121211111111222211122211221121112221212122121121111111111111111111111111", "positions_angstrom": [[3.113, 9.633, 13.505], [6.463, 9.793, 5.225], [6.811, 4.859, 17.238], [7.145, 3.904, 5.606], [7.106, 3.661, 11.698], [9.426, 0.853, 9.017], [5.062, 9.721, 6.063], [4.737, 3.018, 6.149], [2.286, 0.317, 6.143], [1.471, 7.931, 7.412], [6.609, 5.971, 8.498], [3.157, 4.156, 7.879], [2.174, 5.095, 12.117], [7.631, 5.064, 15.787], [1.241, 8.061, 8.974], [2.322, 2.418, 9.728], [5.326, 6.929, 8.124], [5.747, 4.28, 6.341], [9.784, 7.991, 10.774], [3.699, 2.698, 7.339], [0.48, 8.832, 10.152], [4.03, 0.141, 10.321], [3.79, 0.089, 5.507], [2.31, 2.022, 13.25], [8.681, 3.822, 6.174], [6.807, 9.943, 8.492], [10.331, 10.266, 9.773], [5.08, 8.631, 12.095], [4.597, 8.189, 5.953], [6.177, 4.528, 7.892], [0.676, 4.201, 8.518], [3.807, 1.744, 9.996], [8.748, 3.639, 7.794], [8.982, 10.395, 5.286], [9.669, 1.105, 18.133], [6.702, 5.811, 10.095], [1.889, 9.407, 6.854], [8.011, 6.479, 7.778], [9.735, 2.27, 9.741], [7.793, 0.651, 9.027], [2.148, 3.968, 9.189], [4.516, 2.015, 8.558], [1.413, 1.62, 14.586], [9.978, 0.842, 7.502], [9.97, 1.032, 5.886], [5.452, 10.163, 7.602], [8.366, 7.775, 5.463], [1.902, 1.009, 12.078], [2.732, 6.909, 7.16], [1.766, 9.02, 11.162], [0.962, 0.732, 5.279], [0.749, 5.691, 12.412], [6.385, 1.443, 14.331], [1.88, 9.899, 12.491], [9.45, 2.54, 5.527], [2.49, 1.681, 7.016], [7.817, 6.097, 12.336], [7.912, 9.303, 5.804], [5.296, 9.84, 11.015], [6.297, 9.274, 9.875], [9.066, 6.73, 6.518], [7.734, 5.023, 11.099], [4.341, 6.862, 6.814], [4.889, 5.607, 5.909], [7.508, 2.015, 15.355], [9.337, 5.275, 5.836], [9.697, 3.748, 9.09], [8.958, 1.46, 14.974], [0.046, 7.358, 6.848], [3.304, 5.909, 13.005], [9.094, 4.742, 10.239], [7.828, 9.237, 7.438], [9.381, 9.808, 21.883], [3.534, 6.351, 19.718], [3.91, 8.09, 17.83], [-0.007, 1.059, 21.604], [6.712, 8.058, 22.974], [5.561, 2.808, 23.413], [4.121, 2.807, 21.894], [2.753, 9.8, 23.356], [0.996, 10.048, 16.342], [0.308, 6.309, 23.419], [6.665, 10.141, 18.976], [5.561, 6.312, 23.413], [4.363, 6.132, 15.897], [3.89, 3.045, 16.11], [6.713, 4.559, 22.979], [2.751, 6.303, 23.367], [6.442, 8.083, 17.474], [-0.006, 4.557, 21.607], [9.378, 2.809, 21.886], [10.311, 9.491, 17.898], [2.716, 1.057, 21.408], [5.241, 4.557, 21.598], [2.752, 2.799, 23.372], [6.279, 8.649, 14.553], [9.379, 6.309, 21.882], [9.055, 6.291, 19.818], [0.309, 2.806, 23.423], [1.446, 2.738, 19.869], [6.742, 2.861, 19.216], [4.002, 2.752, 19.749], [1.055, 7.617, 18.102], [5.115, 6.41, 17.728], [0.154, 2.881, 18.369], [3.81, 1.668, 13.846], [0.199, 5.991, 17.086], [5.242, 8.055, 21.588], [4.124, 6.305, 21.893], [2.718, 8.045, 21.408], [8.0, 2.812, 23.351], [7.829, 7.919, 19.241], [4.418, 2.616, 11.21], [4.368, 4.587, 18.128], [1.461, 8.054, 22.993], [1.459, 4.554, 22.999], [7.969, 4.558, 21.394], [9.086, 7.689, 17.694], [2.55, 8.203, 19.299], [7.968, 1.063, 21.394], [6.71, 1.059, 22.977], [9.174, 2.909, 19.824], [7.98, 1.132, 19.216], [8.0, 9.809, 23.344], [2.814, 4.417, 19.401], [0.487, 9.592, 13.245], [5.092, 9.716, 17.797], [2.716, 4.546, 21.415], [0.31, 9.806, 23.42], [4.126, 9.805, 21.885], [1.273, 4.736, 18.266], [1.461, 1.055, 22.995], [4.444, 10.259, 15.909], [-0.003, 8.059, 21.599], [7.914, 4.648, 19.207], [5.561, 9.808, 23.407], [8.001, 6.312, 23.346], [3.925, 9.806, 19.702], [7.971, 8.056, 21.392], [9.381, 4.391, 17.775], [9.098, 9.647, 19.697], [5.239, 1.059, 21.592], [5.282, 2.838, 17.789], [2.635, 1.118, 19.317], [5.687, 2.708, 12.712], [7.672, 3.632, 15.084], [7.882, 8.014, 15.753], [9.024, 5.963, 15.828], [8.825, 9.778, 16.49], [2.946, 1.222, 15.926], [5.644, 6.625, 13.181], [10.123, 10.357, 14.901], [2.456, 4.889, 10.516], [9.788, 7.181, 12.67], [1.492, 5.48, 15.719], [2.236, 3.622, 12.99], [6.812, 6.237, 15.037], [1.781, 1.854, 17.557], [5.102, 4.317, 13.752], [1.435, 9.963, 19.185], [4.209, 1.105, 17.913], [6.544, 6.283, 19.32], [9.128, 8.522, 14.365], [3.34, 4.826, 14.913], [5.859, 0.471, 12.09], [6.896, 1.808, 16.885], [5.079, 10.082, 13.841]]}, "run_times": ["melt and quench of 2 cells with the learned potential PET-MAD, 64 runs (167 atoms): 2,199 to 8,080 s each on 4 vCPUs (AMD EPYC, Intel Xeon).", "r²SCAN relaxation in VASP, 128 runs (167 atoms): 835 to 5,429 s each on 16 vCPUs (AMD EPYC, Intel Xeon).", "HSE06 single point in VASP, 4 runs (167 atoms): 1,705 to 3,071 s each on 16 vCPUs (AMD EPYC, Intel Xeon)."]}